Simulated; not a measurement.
{"material": "amorphous Sn₆₉W₁₆Zn₁₅ oxide", "family": "amorphous oxide semiconductors", "design": {"base": "Sn", "second": "Zn", "second_percent": 15, "third": "W", "third_percent": 16, "fourth": null, "fourth_percent": 0}, "nominal_atomic_percent": {"O": 66.78, "Sn": 22.92, "W": 5.32, "Zn": 4.98}, "method": "One cell of this glass, which learned potentials quenched from the melt and DFT then relaxed. One cell's values scatter about the glass's. Springs kept the hot anions from pairing. So fast a quench leaves more disorder than a real glass has, and the composition may really crystallise or unmix. VASP then calculated the cells in r²SCAN+rVV10 at one k-point, without spin. A cell counts as relaxed if no force is over 0.15 eV/Å. A learned potential proposes how the ions follow a strain or a field, and directions in which it slides are pinned. That can leave one cell's modulus a fifth too high. The moduli are Voigt's averages, an upper bound. Neighbours are counted within 1.32 times the cation's usual distance to its three nearest anions, and their means are over the cations. The mean bond length averages each kind of bond's median. The formation energy is from the elements' crystals and molecules, whose runs had their own cutoff and k-meshes, with no correction. The electrons' responses are plain r²SCAN's. ε∞ is from our DFT code, by perturbation theory on a 3×3×3 mesh, with the cells as VASP had relaxed them. The ions' part of κ is VASP's, with Born charges from a finite field at one k-point. The spectrum is VASP's, of independent electrons on a 3×3×3 mesh, with the empty bands raised by HSE06's shift. Tauc's line is fitted where α is 30,000 to 200,000 per cm, and no gap is given where it ends well below the cells' lowest transitions. The index is at 633 nm, from our DFT code's ε∞, with that spectrum's dispersion.", "check_against_measurements": {"summary": "Against measurements on dense films and bulk glasses of oxides and oxynitrides, this method's mean error, and its root-mean-square error in a change, were: density 1% low and 5% (45 cases); Young's modulus 18% low and 21% (29 cases); index 1% high and 3% (34 cases); dielectric constant κ 3% low and 37% (76 cases); Tauc gap 13% low and 23% (31 cases, and 1 with no value). Over amorphous materials of all sorts, they were 1% high and 2% for 50 bond lengths, and 1% high and 13% for 53 coordination numbers. No formation energy or thermal conductivity was compared. Those cases had ε∞ from VASP's finite field at one k-point, so the index and κ with our DFT code's ε∞ haven't been compared with measurements.", "properties": {"density": {"bar": "met", "least_change_taken_as_resolved": "12%"}, "Young's modulus": {"bar": "missed, with an error in a change of 21% (23% among films), against a bar of 11% and 64% for predicting no change", "least_change_taken_as_resolved": "26%"}, "refractive index": {"bar": "missed, with an error in a change of 4.1% among films, against a bar of 3.5% and 19% for predicting no change", "least_change_taken_as_resolved": "7%"}, "dielectric constant κ": {"bar": "missed, with an error in a change of 37% (45% among films), against a bar of 15% and 90% for predicting no change", "least_change_taken_as_resolved": "57%"}, "mean bond length": {"bar": "missed, with an error in a change of 2.7% among films, against a bar of 2% and 22% for predicting no change", "least_change_taken_as_resolved": "4%"}, "mean coordination number": {"bar": "missed, with an error in a change of 13% (15% among films), against a bar of 10% and 69% for predicting no change", "least_change_taken_as_resolved": "17%"}}}, "atoms_in_the_cell": {"O": 66, "Sn": 23, "W": 5, "Zn": 5}, "density_g_per_cm3": 6.77, "youngs_modulus_gpa": 128.134, "mean_coordination": 5.636, "mean_bond_length_angstrom": 2.027, "formation_energy_ev_per_atom": -1.834, "static_dielectric_constant": 14.739, "refractive_index": 2.127, "tauc_gap_ev": 3.108, "bulk_modulus_gpa": 115.699, "shear_modulus_gpa": 48.705, "electronic_dielectric_constant": 4.323, "hse06_gap_between_levels_at_gamma_ev": 2.968, "failures": [], "structure_from_the_learned_potential": {"cubic_cell_side_angstrom": 10.741, "positions_angstrom": {"O": [[8.326, 10.146, 5.142], [3.961, 9.18, 10.381], [0.083, 1.249, 9.431], [0.665, 4.403, 2.104], [2.45, 4.319, 4.304], [2.458, 0.563, 8.74], [6.671, 5.954, 1.587], [8.139, 7.391, 6.092], [9.754, 3.705, 0.238], [5.075, 4.733, 9.974], [3.063, 5.846, 7.569], [8.516, 4.237, 2.54], [3.145, 6.455, 10.178], [1.787, 6.95, 3.871], [6.029, 8.491, 5.04], [6.054, 5.684, 7.365], [10.215, 3.531, 4.402], [8.075, 6.866, 8.752], [2.268, 1.535, 4.541], [3.776, 3.14, 2.107], [9.989, 6.49, 3.241], [4.659, 8.174, 7.456], [5.784, 7.611, 9.937], [1.102, 10.295, 6.372], [0.633, 7.342, 0.924], [4.671, 6.258, 4.464], [0.768, 5.201, 6.074], [5.281, 8.344, 1.844], [8.604, 1.654, 3.333], [6.684, 10.618, 2.042], [6.225, 10.571, 6.827], [1.745, 8.514, 8.748], [10.175, 8.684, 4.429], [8.544, 4.414, 6.168], [9.909, 1.616, 6.744], [1.735, 4.098, 10.314], [7.886, 8.09, 2.928], [2.589, 8.493, 1.975], [0.656, 1.553, 1.836], [3.821, 0.591, 1.75], [9.385, 9.845, 7.443], [1.646, 2.996, 7.204], [7.401, 3.741, 9.433], [4.996, 2.347, 7.82], [10.722, 6.389, 9.404], [9.921, 9.662, 2.069], [9.066, 6.303, 0.827], [10.134, 9.45, 9.885], [7.692, 8.879, 0.195], [5.6, 0.128, 10.284], [1.427, 9.968, 3.644], [1.634, 10.177, 0.291], [6.278, 2.574, 0.721], [7.382, 5.632, 4.189], [9.749, 3.979, 8.354], [4.495, 3.665, 5.568], [3.813, 5.688, 2.047], [8.961, 1.362, 0.631], [0.018, 7.657, 6.841], [5.081, 0.891, 4.201], [3.564, 9.039, 4.795], [6.086, 3.314, 3.402], [3.796, 0.157, 6.314], [3.79, 2.371, 10.193], [7.713, 1.293, 8.664], [7.184, 2.175, 5.775]], "Sn": [[0.594, 8.223, 2.815], [0.665, 5.225, 3.962], [3.428, 0.366, 10.518], [10.546, 0.148, 0.577], [5.194, 1.791, 5.959], [9.211, 7.691, 10.095], [8.184, 0.676, 6.749], [8.285, 10.288, 3.146], [10.44, 3.482, 6.505], [9.141, 2.432, 9.563], [2.737, 4.374, 6.3], [3.766, 7.494, 3.164], [2.252, 8.175, 10.705], [4.381, 4.428, 3.587], [0.73, 10.235, 8.411], [0.207, 5.304, 0.325], [5.902, 2.106, 9.521], [9.85, 2.799, 2.088], [7.944, 5.093, 7.965], [3.502, 4.425, 0.426], [4.682, 6.365, 8.754], [7.931, 3.509, 4.371], [5.538, 1.542, 2.332]], "W": [[9.462, 8.526, 6.051], [8.097, 6.355, 2.619], [2.283, 10.586, 5.065], [5.879, 9.034, 0.305], [5.004, 9.329, 6.18]], "Zn": [[1.995, 2.494, 9.047], [1.294, 6.722, 7.977], [6.337, 6.547, 5.588], [2.409, 1.748, 2.55], [6.761, 4.479, 0.443]]}}, "structure_relaxed_by_dft": {"cubic_cell_side_angstrom": 10.727, "positions_angstrom": {"O": [[8.327, 10.124, 5.144], [3.959, 9.17, 10.391], [0.081, 1.26, 9.417], [0.68, 4.406, 2.095], [2.453, 4.306, 4.29], [2.45, 0.563, 8.723], [6.637, 5.956, 1.603], [8.136, 7.371, 6.076], [9.751, 3.696, 0.244], [5.074, 4.737, 9.969], [3.074, 5.824, 7.559], [8.477, 4.213, 2.518], [3.129, 6.453, 10.154], [1.782, 6.943, 3.863], [6.016, 8.47, 5.022], [6.055, 5.674, 7.365], [10.207, 3.517, 4.38], [8.077, 6.875, 8.729], [2.294, 1.561, 4.525], [3.773, 3.146, 2.095], [9.96, 6.461, 3.248], [4.635, 8.168, 7.454], [5.785, 7.618, 9.93], [1.092, 10.265, 6.351], [0.615, 7.343, 0.924], [4.651, 6.251, 4.468], [0.772, 5.188, 6.062], [5.267, 8.352, 1.862], [8.593, 1.634, 3.333], [6.675, 10.593, 2.023], [6.214, 10.554, 6.819], [1.739, 8.516, 8.737], [10.184, 8.665, 4.428], [8.53, 4.393, 6.161], [9.897, 1.61, 6.728], [1.73, 4.09, 10.293], [7.868, 8.092, 2.939], [2.576, 8.486, 1.971], [0.648, 1.552, 1.844], [3.818, 0.589, 1.744], [9.376, 9.827, 7.443], [1.649, 2.969, 7.178], [7.391, 3.745, 9.423], [4.988, 2.342, 7.811], [10.701, 6.381, 9.392], [9.9, 9.653, 2.064], [9.039, 6.284, 0.833], [10.132, 9.442, 9.876], [7.699, 8.873, 0.208], [5.6, 0.13, 10.257], [1.404, 9.978, 3.628], [1.635, 10.182, 0.304], [6.281, 2.57, 0.726], [7.371, 5.611, 4.188], [9.75, 3.977, 8.345], [4.495, 3.653, 5.558], [3.798, 5.695, 2.038], [8.942, 1.364, 0.633], [0.032, 7.615, 6.847], [5.097, 0.85, 4.203], [3.55, 9.041, 4.775], [6.07, 3.298, 3.407], [3.78, 0.158, 6.313], [3.792, 2.374, 10.178], [7.703, 1.297, 8.65], [7.174, 2.16, 5.759]], "Sn": [[0.596, 8.222, 2.807], [0.673, 5.218, 3.955], [3.424, 0.371, 10.497], [10.526, 0.154, 0.574], [5.186, 1.782, 5.951], [9.2, 7.687, 10.095], [8.172, 0.669, 6.745], [8.267, 10.265, 3.149], [10.43, 3.474, 6.491], [9.126, 2.435, 9.556], [2.739, 4.359, 6.288], [3.763, 7.491, 3.154], [2.242, 8.176, 10.69], [4.378, 4.43, 3.576], [0.721, 10.233, 8.387], [0.204, 5.296, 0.322], [5.894, 2.112, 9.514], [9.839, 2.799, 2.1], [7.947, 5.096, 7.956], [3.495, 4.426, 0.422], [4.686, 6.368, 8.75], [7.914, 3.498, 4.361], [5.534, 1.53, 2.333]], "W": [[9.47, 8.501, 6.055], [8.083, 6.353, 2.622], [2.278, 10.591, 5.043], [5.88, 9.043, 0.322], [4.992, 9.319, 6.162]], "Zn": [[1.973, 2.49, 9.034], [1.321, 6.703, 7.986], [6.324, 6.53, 5.588], [2.405, 1.762, 2.529], [6.775, 4.469, 0.474]]}}, "run_times": ["r²SCAN response to a field in our DFT code, 4 runs (99 to 103 atoms): 30 to 37 s each on one H100."]}